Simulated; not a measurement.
{"formula": "C8H12ClN3O3S", "space_group": "P2_1", "property": "refractive index and optical absorption", "method": {"name": "r²SCAN+rVV10 by independent particles, moved to HSE06's gap, without excitons, local fields, phonons or spin–orbit coupling", "program": "dft", "known_error": "In our tests on three crystals of molecules or rare-gas atoms the refractive index was 6 to 9% too high, partly because their relaxed cells are denser than the measured ones."}, "notes": ["Local fields, which are strong in a molecule or a molecular ion, would lower the index most along its bonds, and can halve the birefringence, though they hardly changed a carbonate's.", "The onsets rest on HSE06's gap, which is too narrow in such crystals, and leave out excitons, which lower a real edge and so take back much of that error, or reverse it. In our two tests, that gap lay 0.3 and 0.4 eV above the measured edge of absorption.", "Coordinates of k are in the reciprocal axes of the conventional cell.", "The remaining notes are on the crystal's structure and ground state.", "In a crystal of molecules, the gap in r²SCAN+rVV10 was typically 35 to 45% narrower than by G₀W₀ in our tests."], "structure": {"cell": {"a": 5.541, "b": 11.852, "c": 8.276, "beta": 104.9}, "sites": [["C", "2a", 0.0057, 0, 0.1706], ["C", "2a", 0.0379, 0.7652, 0.1457], ["C", "2a", 0.0866, 0.5149, 0.4758], ["C", "2a", 0.1119, 0.314, 0.7681], ["C", "2a", 0.1787, 0.8365, 0.0675], ["C", "2a", 0.2659, 0.4827, 0.6425], ["C", "2a", 0.386, 0.3695, 0.441], ["C", "2a", 0.4766, 0.25, 0.4316], ["H", "2a", 0.0486, 0.6747, 0.134], ["H", "2a", 0.0931, 0.0447, 0.5114], ["H", "2a", 0.1717, 0.5793, 0.4137], ["H", "2a", 0.231, 0.265, 0.71], ["H", "2a", 0.2427, 0.0016, 0.0139], ["H", "2a", 0.2692, 0.1839, 0.2254], ["H", "2a", 0.3581, 0.5565, 0.7103], ["H", "2a", 0.322, 0.7489, 0.5119], ["H", "2a", 0.3693, 0.7152, 0.9816], ["H", "2a", 0.387, 0.1921, 0.5021], ["H", "2a", 0.4234, 0.8538, 0.9243], ["H", "2a", 0.4771, 0.426, 0.37], ["O", "2a", 0.0012, 0.1027, 0.1896], ["O", "2a", 0.4439, 0.4072, 0.6126], ["O", "2a", 0.4356, 0.2176, 0.2623], ["N", "2a", 0.1264, 0.4278, 0.7531], ["N", "2a", 0.1441, 0.9497, 0.0761], ["N", "2a", 0.338, 0.7996, 0.9871], ["S", "2a", 0.0516, 0.3856, 0.3575], ["Cl", "2a", 0.4758, 0.0536, 0.8685]], "relaxed_in": "r²SCAN+rVV10", "starting_structure": "a measured one from the Crystallography Open Database"}, "values": {"refractive_index_at_long_wavelengths": 1.75, "electronic_permittivity": 3.07, "refractive_index_at_589_nm": 1.79, "refractive_index_at_589_nm_by_polarisation": {"at 51° from c": 1.64, "along b": 1.81, "at 36° from a": 1.9}, "birefringence_at_long_wavelengths": 0.22, "birefringence_at_589_nm": 0.255, "abbe_number": 27, "onset_of_direct_absorption_at_1_per_μm_eV": 4.01, "onset_above_band_gap_eV": 0.02, "onset_of_direct_absorption_at_10_per_μm_eV": 4.57, "direct_absorption_at_589_nm_per_μm": 0, "efficiency_of_an_ideal_solar_cell_0.5_μm_thick_by_direct_absorption_percent": 0.0}, "ground_state": {"method": "r²SCAN+rVV10", "program": "dft", "energy_above_hull_meV_per_atom": 204, "magnetic_order": "none"}, "notes_on_the_results": {"notes": ["Every transition is moved up by 0.91 eV, which makes the least direct gap 4.01 eV, as in HSE06. The band gap in HSE06 is 3.99 eV, and without phonons nothing is absorbed between the two.", "The transition across r²SCAN+rVV10's least direct gap, at the zone-boundary point k = (0.5, 0, −0.5), is weak: its Kane energy 2|p|²/m is 0.23 eV, as a mean over polarisations. That is summed over the 2 transitions within about 0.03 eV of the lowest. The first transition at that point whose mean Kane energy is 1 eV or more lies 0.68 eV higher.", "Some polarisation reaches 1 per μm at 4.01 eV, and at 4.60 eV all of them do, a spread of 0.59 eV. The first polarisation lies at 21° from c and the last at 35° from a, 89° apart.", "Up to 11 eV, the mean ε₂, smoothed by 0.1 eV, has 5 peaks, of which the lowest in energy and the most prominent are 2.4 at 4.7 eV, 1.5 at 6.0 eV, 2.6 at 7.2 eV and 2.1 at 8.3 eV."]}, "run_times": {"this_property": ["HSE06 single point with band energies (56 atoms, 12 k-points, bands at 6 k-points): 77 s on 16 vCPUs (Intel Xeon).", "r²SCAN+rVV10 single point with independent-particle optics (56 atoms, 40 k-points, 221 bands, k·p interpolation between the k-points): 69 s on 16 vCPUs (Intel Xeon).", "r²SCAN+rVV10 single point with independent-particle optics (56 atoms, 40 k-points, 1 k-point for the optics, 77 empty bands): 47 s on 16 vCPUs (Intel Xeon).", "Together these used 51 vCPU-minutes."]}}